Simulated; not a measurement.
{"formula": "YSc2InC", "space_group": "P4/mmm", "property": "orbital make-up of the electronic states", "method": {"name": "r²SCAN, with Löwdin's projections of the states", "program": "our DFT code", "known_error": "In our tests on 61 crystals, our DFT code and VASP agreed within 0.05 eV on a centre and 1 point on a share nine times in ten, but another choice of orbitals often changes a share by 10 to 60% of itself, and typically moves a centre by 0.1 eV, or by 0.3 for an early metal's d and 0.7 for a metal's p."}, "notes": ["Our DFT code projects the states on free atoms' orbitals, made orthogonal by Löwdin's method, and our own script averages over energy, so counts and shares are approximate.", "A shell's centre is the mean energy of the middle 80% of its filled states, over all its element's atoms, and its marks are the means around their 10% and 90% points. Its count includes its share of the bonds, so a formally empty shell has one too.", "Energies are from the Fermi level, and states are counted down to −17 eV. A shell may have gaps between its marks, so its centre is a mean and needn't be a level. Weight in a distant band can pull a mark far out, and the centre too.", "Densities of states are of both spins, and are converged to about 5%, except beside narrow peaks and in dips. Those at the Fermi level are averaged over about 0.1 eV, so beside a steep edge they take in its tail.", "The rest of the states lies in shells that aren't named, such as most elements' outer s, or in no orbital, as between the atoms. Most metals' empty p shells aren't projected on, so their neighbours' counts and shares take in part of that weight.", "The d shells of Y and Sc are wide enough to take in part of the neighbours' states, so their weight in the filled states and at the Fermi level can be too high.", "These states are calculated without spin–orbit coupling, which would split In 5p."], "caution": "The crystal's structure or ground state is in some doubt; see the notes after the results.", "values": {"filled_shells": {"Y 4d": {"electrons_per_atom": 2.1, "centre_eV": null, "lower_mark_eV": null, "upper_mark_eV": -0.5}, "Sc 3d": {"electrons_per_atom": 1.7, "centre_eV": -1.75, "lower_mark_eV": null, "upper_mark_eV": -0.5}, "In 5s": {"electrons_per_atom": 1.2, "centre_eV": -5.56, "lower_mark_eV": -6.1, "upper_mark_eV": -3.9}, "In 5p": {"electrons_per_atom": 2.8, "centre_eV": -1.38, "lower_mark_eV": -3.2, "upper_mark_eV": -0.6}, "C 2p": {"electrons_per_atom": 3.5, "centre_eV": -2.26, "lower_mark_eV": -3.5, "upper_mark_eV": -1.2}}, "states_at_the_fermi_level_per_eV_per_atom": 0.085, "mean_states_per_eV_per_atom_in_ranges_from_the_fermi_level": {"−1.5 to 0 eV": 0.75, "−0.3 to 0 eV": 0.14, "0 to 0.3 eV": 0.16, "0 to 1.5 eV": 0.53}, "shares_at_the_fermi_level_percent": {"Sc 3d": 65, "Y 4d": 23, "In 5p": 8, "C 2p": 1, "the rest": 3}, "states_at_the_fermi_level_per_eV_per_atom_of_its_element": {"Y 4d": 0.098, "Sc 3d": 0.14, "In 5s": 0.001, "In 5p": 0.033, "C 2p": 0.004}}, "structure": {"cell": {"a": 4.587, "c": 4.862}, "sites": [["Y", "1a", 0, 0, 0], ["Sc", "2e", 0, 0.5, 0.5], ["In", "1c", 0.5, 0.5, 0], ["C", "1b", 0, 0, 0.5]], "relaxed_in": "r²SCAN", "starting_structure": "a calculated one from the Alexandria database"}, "ground_state": {"method": "r²SCAN", "program": "our DFT code", "energy_above_hull_meV_per_atom": 27, "magnetic_order": "none"}, "notes_on_the_results": {"notes": ["Part of Y 4d lies far down, among the s bands, which pull its lower mark down to −7.0 eV, and can pull its centre too, which comes out at −2.11 eV, so neither is given as a value.", "Part of Sc 3d lies far down, among the s bands, which pull its lower mark down to −5.7 eV, so that isn't given as a value.", "Within 1.5 eV of the Fermi level the density of states, per eV and atom and averaged over about 0.1 eV, is highest (1.24) at −1.45 eV. It stays above half of that from −1.73 to −0.48 eV, which reaches beyond those 1.5 eV. Within 1.5 eV of the Fermi level it is lowest (0.069) at −0.05 eV.", "The remaining notes are on the crystal's structure and ground state.", "The ground state's bands, in r²SCAN, touch or overlap only slightly, and that functional can close a real gap."]}, "run_times": {"this_property": ["Our DFT code, r²SCAN single point with density of states (5 atoms, 448 k-points, 14×14×14 k-mesh for the density of states): 24 s on 4 vCPUs (AMD EPYC)."]}}